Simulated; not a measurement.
{"formula": "MgBe2TeO6", "space_group": "C2/c", "property": "relaxed structure and formation energy", "method": {"name": "r²SCAN", "program": "dft", "known_error": "On oxides and halides in our tests, it missed measured formation enthalpies by 0.07 eV per atom and volumes by 1% on average. Its competing phases and elements may have used any of our builds. Put on one zero, their energies agreed within 0.13 meV per atom in nine of ten, but about one magnetic run in fifty ended in another state."}, "notes": ["A learned potential took the relaxation's first steps, and DFT finished it. No distortion of lower symmetry was looked for, except any that an order of spins or orbitals brings, so the crystal may be unstable against one.", "The values with spin–orbit coupling rest on a further run, with no atom moved. All the others leave it out.", "The hull is built from a list of measured and predicted phases of these elements, in the same method. Most of those were relaxed by a learned potential and then loosely by DFT, which in a few left the potential's cell as it was.", "A label such as O1 counts that element's sites, in the structure's order.", "The formation energy is relative to hcp Mg, hcp Be, trigonal Te and O₂ molecules.", "Our list of phases has no other structure of this formula, so none was compared.", "The gap in r²SCAN is typically 20 to 30% too narrow, by our tests."], "values": {"formation_energy_eV_per_atom": -2.199, "energy_above_hull_meV_per_atom": 66, "cohesive_energy_eV_per_atom": 5.06, "band_gap_eV": 3.14, "gap_is_direct": false, "least_direct_gap_eV": 3.61, "density_g_per_cm3": 4.36, "volume_Å3_per_atom": 10.13, "magnetic_order": "none", "formation_energy_with_spin_orbit_eV_per_atom": -2.192, "band_gap_with_spin_orbit_eV": 3.15, "least_direct_gap_with_spin_orbit_eV": 3.61, "dimensions_of_bonding": 3, "is_polar": false, "nearest_neighbours_Å": {"Be–O": 1.62, "Te–O": 1.88, "Mg–O": 1.99}, "neighbours": {"Mg": "6 O (2 at 1.99, 2 at 2.11 and 2 at 2.16 Å) [MgO₆ octahedron, angles 76 to 104°]", "Be": "4 O (2 at 1.62, 1 at 1.63 and 1 at 1.71 Å) [BeO₄ tetrahedron, angles 92 to 120°]", "Te": "6 O (2 at 1.88, 2 at 1.94 and 2 at 1.98 Å) [TeO₆ octahedron, angles 78 to 104°]", "O1": "1 Be at 1.62 Å, 1 Te at 1.88 Å and 1 Mg at 1.99 Å", "O2": "1 Be at 1.63 Å, 1 Te at 1.98 Å and 2 Mg at 2.11 and 2.16 Å", "O3": "2 Be at 1.62 and 1.71 Å (126° apart) and 1 Te at 1.94 Å"}, "shortest_distances_of_other_pairs_Å": {"Be–Be": 2.97, "Mg–Be": 3.1, "Mg–Mg": 3.16}, "lowest_mixture_of_other_formulas": [{"formula": "Be4TeO7", "space_group": "F-43m", "share_of_atoms": 0.6, "formation_energy_eV_per_atom": -2.358, "structure_is_from": "the Materials Project"}, {"formula": "Mg3TeO6", "space_group": "R-3", "share_of_atoms": 0.25, "formation_energy_eV_per_atom": -2.336, "structure_is_from": "the Materials Project"}, {"formula": "MgTeO4", "space_group": "P2/c", "share_of_atoms": 0.15, "formation_energy_eV_per_atom": -1.775, "structure_is_from": "the Materials Project"}], "energy_above_that_mixture_meV_per_atom": 66}, "structure": {"cell": {"a": 9.799, "b": 8.363, "c": 5.396, "beta": 113.57}, "sites": [["Mg", "4e", 0, 0.0981, 0.25], ["Be", "8f", 0.2034, 0.4255, 0.1578], ["Te", "4e", 0, 0.7253, 0.25], ["O", "8f", 0.1004, 0.2692, 0.1291], ["O", "8f", 0.1172, 0.0988, 0.6855], ["O", "8f", 0.1522, 0.4367, 0.8151]], "relaxed_in": "r²SCAN", "before_relaxation": {"source": "a calculated one from the Alexandria database", "space_group": "C2/c", "cell": {"a": 9.881, "b": 8.455, "c": 5.468, "beta": 113.44}, "sites": [["Mg", "4e", 0, 0.0978, 0.25], ["Be", "8f", 0.2032, 0.4252, 0.158], ["Te", "4e", 0, 0.7244, 0.25], ["O", "8f", 0.1, 0.2698, 0.1285], ["O", "8f", 0.1175, 0.0989, 0.6843], ["O", "8f", 0.1535, 0.4386, 0.8197]]}}, "notes_on_the_results": {"notes": ["Through its 6 O, Mg shares edges with 2 Mg and 3 Te, and corners with 6 Be. Through its 4 O, Be shares an edge with 1 Te, and corners with 3 Mg, 2 Be (Be–O–Be 126°) and 2 Te. Through its 6 O, Te shares edges with 3 Mg and 2 Be, and corners with 4 Be.", "No moments survive from a start with parallel spins.", "The band gap is indirect, from the zone-boundary point k = (1, 0, 0) to Γ. The least direct gap lies at a point near k = (0, 0.11, 0). Here k is in the reciprocal axes of the conventional cell."]}, "run_times": {"relaxation_and_ground_state": ["The learned potential PET-MAD, first guess at the structure, which DFT may not use (20 atoms): 14 s on 4 vCPUs (Intel Xeon).", "r²SCAN single point, 2 runs (20 atoms): 11 s (32 k-points) and 23 s (48 k-points, spin-polarised) on 4 vCPUs (Intel Xeon).", "r²SCAN single point (20 atoms, 196 k-points): 9 s on 16 vCPUs (Intel Xeon).", "r²SCAN relaxation (20 atoms, 48 k-points, 6 steps): 12 s on 16 vCPUs (Intel Xeon).", "r²SCAN single point with band energies (20 atoms, 48 k-points, bands at 106 k-points): 7 s on 16 vCPUs (Intel Xeon).", "r²SCAN single point with band energies, 2 runs (20 atoms, 48 k-points, bands at 10 k-points): 12 to 14 s each on 4 vCPUs (Intel Xeon).", "r²SCAN+SOC single point with band energies (20 atoms, 32 k-points, bands at 13 k-points): 18 s on 16 vCPUs (Intel Xeon).", "Together these used 17 vCPU-minutes."]}}